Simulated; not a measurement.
{"formula": "CsPbBr3", "space_group": "Pnma", "property": "relaxed structure and ground state", "method": {"name": "rev-vdW-DF2", "program": "VASP 6.6.1", "in_general": "The crystal is relaxed with density functional theory in VASP, a plane-wave PAW code, using rev-vdW-DF2, a nonlocal van der Waals functional, with spin. DFT starts from a learned potential's guess (PET-MAD or PET-OMat) where that lies near the starting structure, and from the starting structure too where the guess goes far. A few collinear magnetic orders are tried wherever a moment survives, and the relaxation keeps the starting symmetry unless such an order lowers it. All this is at 0 K, for perfectly ordered crystals, without zero-point energy, spin–orbit coupling or a Hubbard U. VASP gives the energies, forces and stresses, and our own optimiser moves the atoms and the cell, with the stress corrected for the finite cutoff.", "caveats": ["Spin–orbit coupling, which is left out, may narrow this gap. In our tests on 186 insulators with lead, pooled over methods from PBE and r²SCAN to hybrids and G₀W₀, it took 0.3 eV off the gap in the median, and up to 1.4."]}, "values": {"volume_Å3_per_atom": 39.57, "density_g_per_cm3": 4.87, "formation_energy_eV_per_atom": -1.327, "band_gap_eV": 2.06, "least_direct_gap_eV": 2.06, "magnetic_order": "none"}, "structure": {"cell": {"a": 8.51, "b": 11.783, "c": 7.893}, "sites": [["Cs", "4c", 0.0767, 0.25, 0.4723], ["Pb", "4a", 0, 0, 0], ["Br", "4c", 0.4937, 0.25, 0.5745], ["Br", "8d", 0.1943, 0.5385, 0.6857]], "relaxed_in": "rev-vdW-DF2", "starting_structure": "a measured one from the Crystallography Open Database", "before_relaxation": {"space_group": "Pnma", "cell": {"a": 8.244, "b": 11.735, "c": 8.198}, "sites": [["Cs", "4c", 0.031, 0.25, 0.493], ["Pb", "4a", 0, 0, 0], ["Br", "4c", 0.4963, 0.25, 0.5455], ["Br", "8d", 0.2065, 0.5239, 0.7061]]}}, "measured": ["Measured at an unlisted temperature: a = 8.244 Å, b = 11.735 Å and c = 8.198 Å (Stoumpos et al., Crystal Growth & Design, 2013; COD 4510745). The relaxed volume is 0.2% smaller. In the measured cell, the relaxed fractional coordinates put every atom within 0.42 Å of its measured place."], "notes_on_the_results": {"notes": ["Relaxed CsPbBr₃: space group Pnma, 20 atoms in the primitive cell, 39.57 Å³ per atom, 4.87 g/cm³", "Neighbours: Cs has 9 Br at 3.62 to 4.37 Å [1 more Br at 5.03 Å]. Pb has 6 Br (2 at 3.00 and 4 at 3.02 Å) [PbBr₆ octahedron]. Br1 has 2 Pb at 3.00 Å (157° apart) and 3 Cs (1 at 3.64, 1 at 3.65 and 1 at 4.37 Å). Br2 has 2 Pb at 3.02 Å (148° apart) and 3 Cs (1 at 3.62, 1 at 3.89 and 1 at 3.92 Å).", "DFT ends in this structure both from the starting structure and from a learned potential's guess.", "Formation energy: −1.327 eV per atom, from bcc Cs (space group Im-3m), fcc Pb (space group Fm-3m) and solid Br₂ (space group Cmce).", "Magnetism: no moments survive from a start with parallel spins.", "Band gap (rev-vdW-DF2): 2.06 eV, direct, at Γ. Spin–orbit coupling, which is left out, may narrow this gap. In our tests on 186 insulators with lead, pooled over methods from PBE and r²SCAN to hybrids and G₀W₀, it took 0.3 eV off the gap in the median, and up to 1.4."]}, "run_times": {"this_calculation": ["VASP, rev-vdW-DF2 single point, 2 runs (20 atoms, 8 k-points, spin-polarised, light settings): 79 s to 1.8 min each on 32 vCPUs (AMD EPYC).", "The learned potential PET-OMat, finite-difference Hessian to precondition DFT's relaxation, 3 runs (20 atoms): 10 s each on 4 vCPUs (AMD EPYC), summing to 30 s.", "VASP, rev-vdW-DF2 relaxation, 3 runs (20 atoms): from 6.2 min (8 k-points, 6 steps) to 6.7 min (4 k-points, 7 steps) on 32 vCPUs, summing to 19 min.", "VASP, rev-vdW-DF2 single point with band energies (20 atoms, 18 k-points, bands at 51 k-points): 5.6 min on 32 vCPUs (AMD EPYC).", "Together these used 15 vCPU-hours."]}}